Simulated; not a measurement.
{"formula": "Ba2CeSnO6", "space_group": "Fm-3m", "property": "relaxed structure and formation energy", "method": {"name": "r²SCAN", "program": "dft", "known_error": "On oxides and halides in our tests, it missed measured formation enthalpies by 0.07 eV per atom and volumes by 1% on average. Its competing phases and elements may have used any of our builds. Put on one zero, their energies agreed within 0.13 meV per atom in nine of ten, but about one magnetic run in fifty ended in another state."}, "notes": ["A learned potential took the relaxation's first steps, and DFT finished it. No distortion of lower symmetry was looked for, except any that an order of spins or orbitals brings, so the crystal may be unstable against one.", "The values with spin–orbit coupling rest on a further run, with no atom moved. All the others leave it out.", "The hull is built from a list of measured and predicted phases of these elements, in the same method. Most of those were relaxed by a learned potential and then loosely by DFT, which in a few left the potential's cell as it was.", "The formation energy is relative to bcc Ba, fcc Ce, grey Sn and O₂ molecules.", "The relaxed crystal is itself among the listed phases, one from the Materials Project.", "The gap in r²SCAN is typically 20 to 30% too narrow, by our tests."], "values": {"formation_energy_eV_per_atom": -2.966, "energy_above_hull_meV_per_atom": 0, "cohesive_energy_eV_per_atom": 5.8, "band_gap_eV": 2.63, "gap_is_direct": true, "least_direct_gap_eV": 2.63, "density_g_per_cm3": 6.64, "volume_Å3_per_atom": 15.74, "magnetic_order": "none", "formation_energy_with_spin_orbit_eV_per_atom": -2.966, "band_gap_with_spin_orbit_eV": 2.54, "least_direct_gap_with_spin_orbit_eV": 2.54, "dimensions_of_bonding": 3, "is_polar": false, "nearest_neighbours_Å": {"Sn–O": 2.07, "Ce–O": 2.22, "Ba–O": 3.03}, "neighbours": {"Ba": "12 O at 3.03 Å [BaO₁₂ cuboctahedron]", "Ce": "6 O at 2.22 Å [CeO₆ octahedron]", "Sn": "6 O at 2.07 Å [SnO₆ octahedron]", "O": "1 Sn at 2.07 Å, 1 Ce at 2.22 Å and 4 Ba at 3.03 Å"}, "shortest_distances_of_other_pairs_Å": {"Ba–Ce": 3.71, "Ba–Sn": 3.71}, "lowest_mixture_of_other_formulas": [{"formula": "Ba3Sn2O7", "space_group": "I4/mmm", "share_of_atoms": 0.6, "formation_energy_eV_per_atom": -2.552, "structure_is_from": "the Materials Project"}, {"formula": "BaCeO3", "space_group": "Pnma", "share_of_atoms": 0.25, "formation_energy_eV_per_atom": -3.428, "structure_is_from": "the Materials Project"}, {"formula": "CeO2", "space_group": "Fm-3m", "share_of_atoms": 0.15, "formation_energy_eV_per_atom": -3.718, "structure_is_from": "the Materials Project"}], "energy_above_that_mixture_meV_per_atom": -20}, "structure": {"cell": {"a": 8.571}, "sites": [["Ba", "8c", 0.25, 0.25, 0.25], ["Ce", "4a", 0, 0, 0], ["Sn", "4b", 0.5, 0.5, 0.5], ["O", "24e", 0.259, 0, 0]], "relaxed_in": "r²SCAN", "before_relaxation": {"source": "a calculated one from the Alexandria database", "space_group": "Fm-3m", "cell": {"a": 8.658}, "sites": [["Ba", "8c", 0.25, 0.25, 0.25], ["Ce", "4a", 0, 0, 0], ["Sn", "4b", 0.5, 0.5, 0.5], ["O", "24e", 0.2579, 0, 0]]}}, "notes_on_the_results": {"notes": ["Through its 12 O, Ba shares faces with 6 Ba, 4 Ce and 4 Sn, and corners with 12 Ba. Through its 6 O, Ce shares faces with 8 Ba, and corners with 6 Sn. Through its 6 O, Sn shares faces with 8 Ba, and corners with 6 Ce.", "Another structure of this formula, one from the Materials Project in space group Pn-3, is level with the crystal, and has nearly the same volume.", "No moments survive from a start with parallel spins.", "The band gap is direct, at Γ. The conduction bands are as low at L, to within 0.01 eV."]}, "run_times": {"relaxation_and_ground_state": ["The learned potential PET-MAD, first guess at the structure, which DFT may not use (10 atoms): 17 s on 4 vCPUs (AMD EPYC).", "r²SCAN single point, 3 runs (10 atoms): from 6 s (4×4×4 k-mesh, spin-polarised) to 6 s (4×4×4 k-mesh) on 4 vCPUs (AMD EPYC), summing to 18 s.", "r²SCAN relaxation (10 atoms, 4×4×4 k-mesh, 5 steps): 14 s on 4 vCPUs (Intel Xeon).", "r²SCAN single point with band energies, 2 runs (10 atoms, 4×4×4 k-mesh): 10 s (bands at 32 k-points) and 10 s (bands at 30 k-points) on 4 vCPUs (Intel Xeon).", "r²SCAN+SOC single point with band energies (10 atoms, 4×4×4 k-mesh, bands at 8 k-points): 12 s on 4 vCPUs (Intel Xeon).", "Together these used 5.4 vCPU-minutes."]}}